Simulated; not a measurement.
{"formula": "CdZnS2", "space_group": "P-4m2", "property": "piezoelectric response", "method": {"name": "r²SCAN, from the Berry phases and stresses of strained cells, the Born charges and the vibrations at Γ, at 0 K", "program": "dft", "known_error": "In our tests of r²SCAN on three crystals like wurtzite, d₃₃ was 2 to 20% from the measured one, and a soft crystal's coefficients, or those whose electrons' and atoms' parts largely cancel, can be much further off."}, "notes": ["The coefficients are the independent ones of one domain, in Voigt's notation, with x along a and y in the plane of a and b. e is for a held strain, and d for a free crystal. Both change sign in the inverted crystal.", "The remaining notes are on the crystal's structure and ground state.", "The gap in r²SCAN is typically 20 to 30% too narrow, by our tests."], "caution": "Some of these results are doubtful; see the notes after them.", "values": {"largest_longitudinal_e_C_per_m2": 0.27, "largest_longitudinal_d_pC_per_N": 4.0, "largest_shear_d_pC_per_N": 7.7, "size_of_hydrostatic_d_pC_per_N": 0.0, "largest_longitudinal_g_mV_m_per_N": 48.8, "largest_thickness_coupling_k2_percent": 0.8, "largest_shear_thickness_coupling_k2_percent": 2.4, "largest_clamped_film_e31f_C_per_m2": 0.27, "largest_harvesting_figure_GPa": 0.89, "e_C_per_m2": {"e15": -0.26, "e31": -0.19}, "d_pC_per_N": {"d15": -7.7, "d31": -2.6}, "elastic_constants_GPa": {"C11": 108, "C12": 36.4, "C13": 59.7, "C33": 92.2, "C44": 33.4, "C66": 13.9}}, "structure": {"cell": {"a": 3.955, "c": 5.705}, "sites": [["Cd", "1a", 0, 0, 0], ["Zn", "1c", 0.5, 0.5, 0.5], ["S", "2g", 0, 0.5, 0.276]], "relaxed_in": "r²SCAN", "starting_structure": "a calculated one from the Materials Project"}, "ground_state": {"method": "r²SCAN", "program": "dft", "energy_above_hull_meV_per_atom": 20, "magnetic_order": "none"}, "notes_on_the_results": {"notes": ["The longitudinal e is largest in size along (x, y, z) = (0.82, 0.00, 0.58), at −0.27 C/m². Of that, +0.74 comes from the electrons with the atoms held, and −1.01 from the atoms' shifts, to which the vibration at 244 cm⁻¹ (73% S, 15% Zn and 11% Cd, by kinetic energy) gives −0.64.", "A plate's most nearly longitudinal thickness vibration has a coupling k² of up to 0.8%, with the plate's normal along (x, y, z) = (0.82, 0.00, 0.57). Along it, the static permittivity with the cell held is 9.0, and the stiffness against stretching is 115 GPa. A shear thickness vibration's k² is up to 2.4%, with the normal along a. Its motion is along (x, y, z) = (0.00, 0.00, 1.00), with an e of 0.26 C/m² in size and a stiffness at zero field of 33.4 GPa. The static permittivity along that normal is 9.1.", "In a film that its substrate holds in the plane, the transverse coefficient e₃₁,f, which is the charge on its faces for a stretch in the plane, is up to 0.27 C/m² in size, with the film's normal along (x, y, z) = (0.81, 0.00, 0.58). With that normal, e₃₁,f is +0.27 C/m² for a stretch along (x, y, z) = (−0.58, 0.00, 0.81), against +0.22 for one across that. Of the +0.27, −0.69 comes from the electrons with the atoms held, and +0.96 from the atoms' shifts, to which the vibration at 244 cm⁻¹ (73% S, 15% Zn and 11% Cd, by kinetic energy) gives +0.82. The harvesting figure e₃₁,f²/ε is up to 0.89 GPa, with the normal along (x, y, z) = (0.81, 0.00, 0.58), where the film's relative permittivity is 9.0.", "In size, the largest longitudinal d is 4.0 pC/N, along (x, y, z) = (0.82, 0.00, 0.58). The largest voltage coefficient g of a plate with electrodes on its faces, which is d over the free crystal's permittivity, both along its normal, is 48.8 mV m/N, along (x, y, z) = (0.81, 0.00, 0.58). The largest shear coefficient of any cut is 7.7 pC/N in size, with the field along a, and the shear in a plane that contains the field. The crystal isn't polar, so an equal pressure on all sides gives no polarisation.", "The electrons' and the atoms' parts largely cancel, so e and the figures that follow from it are rough.", "The remaining notes are on the crystal's structure and ground state.", "Another structure of this formula, one built by analogy in space group I-42d, lies 12 meV per atom below the crystal."]}, "run_times": {"this_property": ["r²SCAN DFPT Γ-point phonons, permittivity and Born charges with their ground state (4 atoms, 150 k-points, further k-points of its own for the field's response): 46 s on 4 vCPUs (AMD EPYC).", "r²SCAN single point with Berry-phase polarisation, 5 runs (4 atoms, 486 k-points): 13 to 35 s each on 4 vCPUs (Intel Xeon), summing to 1.9 min.", "Together these used 10 vCPU-minutes."]}}